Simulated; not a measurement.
{"formula": "RbDyS2", "space_group": "R-3m", "property": "point defect", "of": {"defect": "F on S's site"}, "method": {"name": "HSE06 supercell at one k-point, with the atoms held where r²SCAN+rVV10 left them after a search in PBEsol, and corrected for its size", "program": "VASP 6.6.1, with our DFT code for the band gap and the permittivities, and pydefect 0.10.1 for the correction"}, "notes": ["Charges from +1 to −1 were calculated, in a supercell of 48 atoms whose images lie 11.3 Å apart. There, at one mean-value k-point, away from Γ, VASP relaxed ten defect structures with PBEsol, and then, with r²SCAN+rVV10, the best at each charge that the defect held. A relaxation stops, often at its first step in the second functional, once it is predicted to gain under 4 meV more in the first or 8 meV in the second, and that gain is counted. One that runs out of steps may have up to 50 meV left. The size correction (after Kumagai and Oba) uses a static permittivity of 7.3 to 13.0 by axis.", "Only the nearest neighbours are listed, so longer bonds may be left out.", "The remaining notes are on the crystal's structure and ground state.", "Dy is calculated as trivalent, with its 4f electrons held in the core, so their moment and levels are left out. Its PAW file is pslibrary's, regenerated with an added f projector that was set by agreement with VASP.", "The gap in r²SCAN+rVV10 is usually too narrow, but the 4f levels that are left out, above all Pr's and Tb's, can really lie inside a wide gap, and make the real one narrower still."], "caution": "Some of these results are doubtful; see the notes after them.", "structure": {"cell": {"a": 4.036, "c": 22.828}, "sites": [["Rb", "3a", 0, 0, 0], ["Dy", "3b", 0, 0, 0.5], ["S", "6c", 0, 0, 0.2312]], "relaxed_in": "r²SCAN+rVV10", "starting_structure": "a measured one from the Crystallography Open Database"}, "values": {"host_band_gap_eV": 3.19, "stable_charges": [1, 0], "transition_levels": [{"charges": "+1/0", "above_valence_band_eV": 3.13, "below_conduction_band_eV": 0.06, "kind": "shallow donor"}]}, "ground_state": {"method": "r²SCAN+rVV10", "program": "our DFT code", "energy_above_hull_meV_per_atom": 0, "magnetic_order_without_4f_moments": "none"}, "notes_on_the_results": {"notes": ["VASP then ran HSE06 on two of the defect's structures and on the perfect cell, with the atoms held. Those are the states that were stable in r²SCAN or might become so, and the hybrid hasn't tested any other charge. The valence-band top is the perfect cell's highest level, moved by r²SCAN's step from its k-point to the true top, and the gap of 3.2 eV is HSE06's by our DFT code. The 4f electrons of Dy are held in the core, so any band edge, level or trapping that they would bring is left out.", "As the Fermi level rises through the gap, the defect's charge goes from +1 to 0. (+1/0) is shallow: no deeper state of its electron was found, and a hydrogen-like model with a calculated band mass of 0.51 free-electron masses binds it by roughly 0.061 eV. No negative state was found to be stable in the gap.", "Counting from the valence-band top, the study from r²SCAN+rVV10's energies, in the same gap, has (+1/0) shallow, about 0.061 eV from the conduction-band bottom by a hydrogen-like model.", "At a charge of +1, it has 3 Dy at 2.50 Å, where S had 3 Dy at 2.76 Å and 3 Rb at 3.30 Å (of which 3 Rb are now 3.78 Å away), and lies 0.6 Å off the site.", "In HSE06 some of the charge is in a band at a charge of 0, so that state is left out.", "At a charge of −1 the extra electrons spread widely from each of the search's usual starting structures that settled in PBEsol, whose conduction band lies too low. So four distorted starting structures were relaxed again at a k-point where that band lies 0.28 eV higher. None gave a settled structure with those electrons localised in the gap. A DX centre isn't ruled out.", "These further numbers aren't settled. A state at a charge of 0 isn't counted, since some of the charge is in a band. If it is counted, then by HSE06's own states, at +1 and 0, (+1/0) lies 0.02 eV below the conduction-band bottom. The energy of so spread an electron depends on the cell. At its one k-point, the perfect crystal's lowest empty level lies 0.24 eV above the conduction-band bottom, and the electron gains up to 0.10 eV by exchange with itself.", "A shallow level's depth isn't the hybrid's own, since the model takes its mass and permittivity from the study in r²SCAN. HSE06 often makes so wide a gap too narrow, by a few tenths of an eV or, in the widest, by over 2 eV, so levels may lie further from one edge or both than is given, and one just inside the true gap may be missed."], "on_the_method": {"known_error": "Twenty donors' levels were 0.13 eV from measured ones on average, but the eight deeper than 0.1 eV were 0.3 off and the worst 1.2."}}, "run_times": {"this_property": ["Our DFT code, r²SCAN single point, 2 runs (4 atoms): 5 s (100 k-points) and 6 s (432 k-points) on 4 vCPUs (AMD EPYC).", "Our DFT code, r²SCAN single point with band energies, 3 runs (4 atoms): from 5 s (100 k-points, bands at 8 k-points) to 6 s (196 k-points, bands at 4 k-points) on 4 vCPUs (AMD EPYC), summing to 17 s.", "Our DFT code, HSE06 single point (4 atoms, 100 k-points): 11 s on 16 vCPUs (AMD EPYC).", "Our DFT code, r²SCAN DFPT Γ-point phonons, permittivity and Born charges with their ground state (4 atoms, 100 k-points, 240-point k-mesh for the field's response in a reduced basis, 1,400-point k-mesh for the sum of the electric susceptibility): 2.7 min on 4 vCPUs (AMD EPYC).", "pydefect, finite-size charge corrections, 10 runs: 2 to 3 s each on 4 vCPUs (AMD EPYC), summing to 21 s.", "Its runs, timed or not, include those on the perfect crystal, and the semilocal search for the defect's structures."]}}